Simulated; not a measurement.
{"formula": "ZnP2N4", "space_group": "R-3", "property": "electric field gradients and quadrupole couplings", "method": {"name": "r²SCAN", "program": "dft", "known_error": "In our tests on 74 crystals, 83 quadrupole couplings of various elements lay typically 10% from the measured ones, and within 25% four times in five, though small ones can be far off."}, "notes": ["The gradients are for atoms at rest. Vzz is the tensor's principal value of largest size. A coupling is the size of eQVzz/h, for the isotope's tabulated quadrupole moment Q (Stone, IAEA, INDC(NDS)-0833, 2021). A site's number counts its element's sites in the structure's order.", "The remaining notes are on the crystal's structure and ground state.", "The gap in r²SCAN is typically 20 to 30% too narrow, by our tests."], "caution": "Some of these results are doubtful; see the notes after them.", "structure": {"cell": {"a": 13.271, "c": 8.724}, "sites": [["Zn", "18f", 0.0179, 0.2123, 0.2548], ["P", "18f", 0.004, 0.2024, 0.9173], ["P", "18f", 0.0223, 0.2147, 0.584], ["N", "18f", 0.0031, 0.6509, 0.7524], ["N", "18f", 0.0613, 0.194, 0.7537], ["N", "18f", 0.0886, 0.2122, 0.0568], ["N", "18f", 0.1069, 0.2172, 0.4462]], "relaxed_in": "r²SCAN", "starting_structure": "a guess, made by putting other elements into another crystal's structure, and relaxing or resizing it with learned potentials"}, "values": {"sites": {"Zn": {"Vzz_1e21_V_per_m2": 3.29, "asymmetry": 0.9, "isotope": "67Zn", "quadrupole_coupling_size_MHz": 9.69, "highest_NQR_line_MHz": 2.61}, "P1": {"Vzz_1e21_V_per_m2": 1.55, "asymmetry": 0.91}, "P2": {"Vzz_1e21_V_per_m2": 1.68, "asymmetry": 0.56}, "N1": {"Vzz_1e21_V_per_m2": -6.32, "asymmetry": 0.94, "Vzz_axis": "at 87° to its shortest bond (to P)", "isotope": "14N", "quadrupole_coupling_size_MHz": 3.13, "highest_NQR_line_MHz": 3.08}, "N2": {"Vzz_1e21_V_per_m2": -6.34, "asymmetry": 0.86, "Vzz_axis": "at right angles to c", "isotope": "14N", "quadrupole_coupling_size_MHz": 3.13, "highest_NQR_line_MHz": 3.02}, "N3": {"Vzz_1e21_V_per_m2": 6.2, "asymmetry": 0.97, "Vzz_axis": "at 17° to its shortest bond (to P)", "isotope": "14N", "quadrupole_coupling_size_MHz": 3.07, "highest_NQR_line_MHz": 3.04}, "N4": {"Vzz_1e21_V_per_m2": -6.6, "asymmetry": 0.87, "Vzz_axis": "at right angles to c", "isotope": "14N", "quadrupole_coupling_size_MHz": 3.26, "highest_NQR_line_MHz": 3.15}}}, "ground_state": {"method": "r²SCAN", "program": "dft", "energy_above_hull_meV_per_atom": 0, "magnetic_order": "none"}, "notes_on_the_results": {"notes": ["By Löwdin's projections, N1's p orbital along the axis of Vzz holds 1.72 electrons, and the two across it 1.45 each on average; N2's p orbital along the axis of Vzz holds 1.73 electrons, and the two across it 1.45 each on average; N4's p orbital along the axis of Vzz holds 1.74 electrons, and the two across it 1.45 each on average. These counts move charge from anions to cations, so they compare only between sites with like neighbours, and to about 0.03 electron. In our tests such counts followed large changes of a gradient, but not always those of about 10%.", "Where the asymmetry is near 1, Vzz's sign and axis say little."]}, "run_times": {"this_property": ["r²SCAN single point with electric field gradients (42 atoms, 5×5×5 k-mesh): 14 s on 16 vCPUs (AMD EPYC).", "r²SCAN single point (42 atoms, 5×5×5 k-mesh): 22 s on 16 vCPUs (AMD EPYC).", "Together these used 9.6 vCPU-minutes."]}}